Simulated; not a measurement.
{"formula": "Zn2P2S6", "space_group": "C2/m", "property": "an insulator's quasiparticle gap, with spin–orbit coupling", "method": {"name": "G₀W₀ with spin–orbit coupling, starting from the crystal as relaxed in r²SCAN+rVV10", "program": "dft", "run_in": "G₀W₀ with spin–orbit coupling", "as_run": ["G₀W₀ from r²SCAN, by the DFT code, on the structure that r²SCAN+rVV10 relaxed in the DFT code, with the screening's full dependence on frequency and without phonons. Each band edge is then moved as spin–orbit coupling moves it in r²SCAN."], "by_quantity": ["band gap, least direct gap: G₀W₀ from r²SCAN, plus r²SCAN's shift by spin–orbit coupling"], "in_general": "One step of many-body perturbation theory corrects the band edges, usually r²SCAN's. With elements beyond Ni, each then moves as spin–orbit coupling moves it in r²SCAN. Excitons and phonons are left out. On 23 heavy-atom crystals it missed measured gaps by 0.2 eV on average and 0.9 at worst, mostly too wide. Beyond those, CsF's was 0.8 too narrow. Copper's filled d levels make gaps about 1 eV too narrow, probably partly because our basis is incomplete. The DFT code calculates the quasiparticle levels, and r²SCAN's with and without the coupling. Our own scripts extrapolate the first in plane waves and k-points, interpolate them onto the crystal's denser bands, and add the coupling's effect.", "caveats": ["No parameter was fitted to measurement, but r²SCAN is G₀W₀'s usual start here because it came nearest to measured gaps in tests, which may have included this crystal."]}, "notes": ["G₀W₀ from r²SCAN, by the DFT code, on the structure that r²SCAN+rVV10 relaxed in the DFT code, with the screening's full dependence on frequency and without phonons. Each band edge is then moved as spin–orbit coupling moves it in r²SCAN."], "caution": "Some of these results are doubtful; see the notes after them.", "structure": {"cell": {"a": 5.946, "b": 10.297, "c": 6.758, "beta": 106.93}, "sites": [["Zn", "4g", 0, 0.1674, 0], ["P", "4i", 0.4434, 0, 0.8303], ["S", "4i", 0.2505, 0, 0.2462], ["S", "8j", 0.2474, 0.3345, 0.2474]], "relaxed_in": "r²SCAN+rVV10", "starting_structure": "a calculated one from the Materials Project"}, "values": {"band_gap_by_G₀W₀_plus_r²SCAN's_shift_by_spin–orbit_coupling_in_eV": 3.49, "least_direct_gap_by_G₀W₀_plus_r²SCAN's_shift_by_spin–orbit_coupling_in_eV": 3.93, "excess_of_the_least_direct_gap_over_the_band_gap_by_G₀W₀_plus_r²SCAN's_shift_by_spin–orbit_coupling_in_eV": 0.44}, "notes_on_the_results": {"notes": ["Band gap in G₀W₀, with spin–orbit coupling: 3.49 eV, indirect, from a point near k = (0.33, 1, −0.4) to Γ. The least direct gap is 3.93 eV, at a point near k = (0.27, 1, −0.32). Here k is in the reciprocal axes of the conventional cell. Without the coupling the band gap is 3.49 eV. The steps and the error that follow are of that gap.", "In r²SCAN without rVV10, G₀W₀'s two edge states lie 2.53 eV apart. With bare exact exchange in place of r²SCAN's exchange and correlation they would lie 9.7 eV apart, so screening takes back 6.3 eV. The quasiparticles' weights Z are 0.77 at the top and 0.80 at the bottom.", "Convergence: 64 k-points, with the screening and the empty bands cut off at 100 eV, give an unconverged 3.47 eV. Extrapolating the mesh, from 24 and 64 points, changes that by +0.01 eV. Extrapolating the basis, by runs with harder PAW files and cutoffs of up to 260 eV on a coarser mesh, and by a remainder that is fitted to higher cutoffs in small cells, changes it by +0.01 eV. An edge lies between the mesh's points, where the correction is interpolated. The numerical error is about ±0.06 eV, mostly from the basis."], "on_the_method": {"caveats": ["An edge lies between the mesh's points, where the correction is interpolated. The numerical error is about ±0.06 eV, mostly from the basis."], "uncertainty_of_the_calculation": {"band gap": "0.06 eV"}}}, "run_times": {"this_calculation": ["G₀W₀@r²SCAN quasiparticle energies with their ground state, 4 runs (10 atoms): from 6 s (4 k-points, 484 bands, 100 eV screening cutoff) to 31 s (4 k-points, 995 bands, 165 eV screening cutoff) on 4 vCPUs (AMD EPYC), summing to 68 s.", "G₀W₀@r²SCAN quasiparticle energies with their ground state, 2 runs (10 atoms): 21 s (4 k-points, 1,927 bands, 260 eV screening cutoff) and 24 s (4×4×4 k-mesh, 484 bands, 100 eV screening cutoff) on 16 vCPUs (AMD EPYC).", "r²SCAN+rVV10 single point with band energies, 2 runs (10 atoms, 48 k-points): 5 s (bands at 24 k-points) and 5 s (bands at 3 k-points) on 4 vCPUs (AMD EPYC).", "r²SCAN single point, 2 runs (10 atoms): 4 s (48 k-points) and 12 s (192 k-points) on 4 vCPUs.", "r²SCAN single point with band energies, 4 runs (10 atoms, 48 k-points): from 6 s (bands at 3 k-points) to 14 s (bands at 119 k-points) on 4 vCPUs, summing to 43 s.", "r²SCAN+SOC single point with band energies (10 atoms, 48 k-points, with a search for the band edges over many further k-points): 8 s on 16 vCPUs (AMD EPYC).", "Together these used 23 vCPU-minutes."]}}